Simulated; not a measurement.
{"reaction": "[Ce(H₂O)₈]³⁺ + C₄H₄O₅²⁻ ⇌ [Ce(C₄H₄O₅)(H₂O)₆]⁺ + 2 H₂O", "what": "Binding of C₄H₄O₅²⁻, to give Ce(III) with 1 × L-malate, at a net charge of +1", "ligand": {"name": "L-malate", "as_a_neutral_molecule": "C₄H₆O₅", "SMILES_without_its_movable_protons,_and_with_its_donors_numbered": "[O-:1][C@@H](CC([O-:4])=[O:5])C([O-:2])=[O:3]"}, "about": "An equilibrium in water at 25 °C and infinite dilution, of the sort that decides what wet etches, cleans and polishes dissolve and keep in solution. A complex here has one central atom, and is given in its lowest form found, with whatever number of bound waters that has. Ions and ligands are crossed to fill series, so many of these species would really precipitate, polymerise or react further, or form too slowly to be seen, and none of that is considered.", "series": ["Binding of C₄H₄O₅²⁻, to give M(III) with 1 × L-malate, at a net charge of +1", "Binding of L, with a charge of −2, to give Ce(III) with 1 × L, at a net charge of +1", "Binding of C₄H₄O₅²⁻, to give Ce(III) with n × L-malate, at a net charge of +3 − 2n"], "method": {"solvent": "There are two models of the water, both inside a continuum. The fuller one gives each solute 12 explicit outer waters, beyond any that are bound to its centre. The other has no outer waters. The continuum has no hydrogen bonds, and hydrates small or highly charged ions too weakly, so without outer waters a reaction that neutralises charge is often too favourable by many powers of ten.", "structures": "The learned potential OrbMol-v2, with a cheap continuum and corrections from DFT, searched the number of bound waters, the donors, the protons' places, the shape and the conformation. The lowest forms were then relaxed in B3LYP-D4 by PySCF, in C-PCM water with SMD's radii, with def2-SVP on H to F, def2-TZVP on heavier atoms (less the main groups' f functions), and diffuse functions on N, chalcogens and halogens. They were ranked by their free energy in ωB97M-V, the main method, less 8 kJ/mol for each bound water, which is our estimate of its gain from outer waters. The lowest was given outer waters, as were any close second and any likely form with one or two more bound waters, which may last only among outer ones. The lowest of those was then taken, by that method and the potential's vibrations, or by DFT's own where those were in doubt. It's used in every method. The model with no outer waters uses the form from which that cluster was begun, which needn't be its own lowest. Except under its clusters, a species is described below as it is with no outer waters.", "outer_waters": "The learned potential searched about 250 arrangements of the outer waters on that form, and B3LYP-D4 relaxed the whole of the likeliest cluster in which the solute keeps its protons and ligands. Its vibrations are from one-sided differences of DFT's forces, less the potential's estimate of their anharmonic error. A solute X has the chemical potential of X(H₂O)₁₂, less that of (H₂O)₁₂ at a twelfth of the liquid's concentration. One minimum so stands for the liquid's many arrangements. Bound waters may come off as it relaxes, which leaves more than 12 outer ones, and those further ones are subtracted at water's own chemical potential. The solute's conformation isn't searched again among the waters, so it may keep an inner hydrogen bond that they would really open. A free ligand, or an ion with only water's ligands, usually has the mean of two or three independent searches. Any CCSD(T) value with outer waters is ωB97M-V's, plus what CCSD(T) changes in the reaction without them, in which each proton is for this counted as H₃O⁺ less H₂O. There is none if a species has another form among the waters.", "free_energies": "All methods share the terms for nuclear motion: a rigid rotor with B3LYP-D4's unscaled harmonic vibrations, from differences of its forces, with Grimme's free-rotor entropy for modes under about 100 cm⁻¹. Small imaginary wavenumbers, which waters' nearly free turns often give, count as real. The terms include the spin's multiplicity and the symmetry number, which for a complex and its clusters is that of its donors on the nearest ideal polyhedron, halved if it's chiral and its ligand isn't. A linear complex has the whole molecule's, if that is larger. Other forms, conformers and orbital degeneracy aren't counted. Solutes are at 1 mol/L, and water is the pure liquid.", "stand_ins": "So it searched again, with a closed-shell element standing in for the centre, for the forms and outer waters of [Ce(H₂O)₈]³⁺, and for the forms and outer waters of [Ce(C₄H₄O₅)(H₂O)₆]⁺. DFT relaxed both results with the real element, and the second was taken if it was clearly lower or a new form.", "energies": "Final energies are single points by PySCF, in the def2-TZVPD basis with density fitting, in SMD's continuum of water at 25 °C, with SMD18's radii for Br and I and at least 2 Å for each metal. Elements past Kr have def2's scalar-relativistic core potentials, and there is no other relativity, no spin–orbit coupling and no counterpoise correction. The second continuum is C-PCM, with 1.2 times the van der Waals radii (1.32 Å for H, and at least 2.4 Å for metals) and no surface tensions. The values in a vacuum are on the same structures. There most ions with two or more negative charges don't bind their last electrons, which only the basis holds in. Ce has def2-TZVP, with no diffuse functions. Open shells are unrestricted. Several fillings of the centre's open shell were tried where its levels lie close. ", "water": "With outer waters, a water molecule's chemical potential is the step from (H₂O)₁₂ to (H₂O)₁₃, by the means of about 16 searches of each. Without them, it's that of one molecule in the continuum, at 55.34 mol/L.", "properties": "Charges, spins and Wiberg's bond orders are of ωB97M-V's orbitals in SMD, in intrinsic atomic orbitals that are built on the free atoms' Hartree–Fock orbitals. The frontier levels are that calculation's too, where the lowest empty one is often a diffuse state, and the dipole is about the centre of mass.", "tests": "Of 464 species that were searched again with twice the starts, 13 came out over 14 kJ/mol lower with outer waters, which is 2.5 powers of ten in a constant, and 13 as much higher. The largest fall was 25 kJ/mol. Of 925 searches of outer waters on ions that had several, 1 ended over 25 kJ/mol above their middle one, or the lower of two. Such a stray is left out, but wouldn't be noticed in a complex with a ligand, which nearly always has only one. In 189 reactions with no outer waters, ωB97M-V/def2-QZVPPD was 2.9 kJ/mol from the main method on average (4.2% of their free energies' mean size). In 189 reactions with no outer waters, ωB97M-V by Psi4 was 0.9 kJ/mol from the main method on average (1.3% of their free energies' mean size).", "runs": "The runs below include those on rival forms, whose warnings needn't apply to the forms that are used."}, "results": [{"model": "with 12 outer waters", "equation": "[Ce(H₂O)₈]³⁺ + C₄H₄O₅²⁻ ⇌ [Ce(C₄H₄O₅)(H₂O)₆]⁺ + 2 H₂O", "known_error": "Against 553 binding constants that were measured, or follow from measured constants, ωB97M-V's values with 12 outer waters were 2.5 powers of ten off on average (50% of their mean size), with a mean error of +1.8. The other methods' average misses were: PBE0-D3(BJ) 3.3, r²SCAN-D4 2.9, CCSD(T) 2.5 (on 131). Between like-charged cases that differ only in the ion or the ligand, the 2741 changes were off by 67% of their measured mean size, and 92% of the 1754 of a power of ten or more had the right sign. Within one oxidation state, the 2708 changes were off by 67% of their measured mean size, and 92% of the 1736 of a power of ten or more had the right sign. The check of ωB97M-V, whose marks were 2 powers of ten, 50% and 85%, was missed. For the 80 with a ligand that we class, like this one, as binding by three or more donors, the mean error was +6.2, with a standard deviation of 4.0. For the 22 with this case's charges, the mean error was +1.6, with a standard deviation of 1.7. For the 12 with this ion, the mean error was +1.8, with a standard deviation of 2.0. Too few have this ligand to give an error for those.", "scatter": "Independent searches of one solute's outer waters scatter by about 6 kJ/mol, which here is a standard deviation of about 1.4 in the value.", "log₁₀ K of binding": {"ωB97M-V": 10.3, "PBE0-D3(BJ)": 9.6, "r²SCAN-D4": 10.9}, "agreement": "The 3 methods agree in sign, and span 1.3, or 13% of ωB97M-V's value. They share the structures and the model of the water, whose errors aren't in that spread."}, {"model": "with no outer waters", "equation": "[Ce(H₂O)₈]³⁺ + C₄H₄O₅²⁻ ⇌ [Ce(C₄H₄O₅)(H₂O)₆]⁺ + 2 H₂O", "known_error": "Against 553 binding constants that were measured, or follow from measured constants, ωB97M-V's values with no outer waters were 9.3 powers of ten off on average (185% of their mean size), with a mean error of +9.3. The other methods' average misses were: PBE0-D3(BJ) 10.0, r²SCAN-D4 10.1, LC-ωPBE-D3(BJ) 10.4, CCSD(T) 9.1 (on 188). Between like-charged cases that differ only in the ion or the ligand, the 2741 changes were off by 121% of their measured mean size, and 93% of the 1754 of a power of ten or more had the right sign. Within one oxidation state, the 2708 changes were off by 120% of their measured mean size, and 93% of the 1736 of a power of ten or more had the right sign. The check of ωB97M-V, whose marks were 2 powers of ten, 50% and 85%, was missed. For the 80 with a ligand that we class, like this one, as binding by three or more donors, the mean error was +16.8, with a standard deviation of 9.9. For the 22 with this case's charges, the mean error was +14.4, with a standard deviation of 6.3. For the 12 with this ion, the mean error was +8.8, with a standard deviation of 4.4. Too few have this ligand to give an error for those.", "log₁₀ K of binding": {"ωB97M-V": 14.2, "PBE0-D3(BJ)": 13.2, "r²SCAN-D4": 14.0, "LC-ωPBE-D3(BJ)": 13.7}, "agreement": "The 4 methods agree in sign, and span 1.0, or 7% of ωB97M-V's value. They share the structures and the model of the water, whose errors aren't in that spread.", "in_another_continuum": {"ωB97M-V in C-PCM": 26.6}}], "free_energy's_parts_kJ_per_mol": {"ωB97M-V energy in a vacuum": -2158.5, "ωB97M-V SMD solvation": 2072.6, "B3LYP-D4 nuclear motion, with spin and symmetry": 4.8, "total with no outer waters": -81.2, "ωB97M-V change to the model with outer waters": 22.5, "total with 12 outer waters": -58.7}, "species": [{"species": "[Ce(H₂O)₈]³⁺", "spin": "doublet", "spins_tried": ["doublet"], "ωB97M-V_⟨S²⟩": 0.75, "coordination_number": 8, "shape": "square antiprismatic", "bonds_to_the_centre": [{"donor": "H₂O", "B3LYP-D4_lengths_Å": [2.553, 2.557, 2.558, 2.562, 2.57, 2.571, 2.587, 2.587], "ωB97M-V_bond_orders": [0.32, 0.32, 0.32, 0.32, 0.31, 0.31, 0.3, 0.3]}], "ωB97M-V_charges_e": {"Ce": 1.59, "H₂O, on average": 0.18}, "ωB97M-V_spin_on_the_centre": 1.0, "most_positive_proton": {"on": "O", "ωB97M-V_charge_e": 0.432, "B3LYP-D4_bond_length_Å": 0.971}, "ωB97M-V_levels_eV": {"highest filled": -9.406, "lowest empty": 0.148}, "ωB97M-V_dipole_D": 0.64, "ωB97M-V_SMD_solvation_energy_kJ_per_mol": -1853.2, "B3LYP-D4_zero_point_energy_kJ_per_mol": 493.0, "symmetry_number": 8, "searched": {"relaxations by the learned potential": 528, "constitutions ranked by DFT": 22, "forms that DFT began to relax": 13}, "other_forms": [{"form": "[Ce(H₂O)₉]³⁺", "spin": "doublet", "shape": "tricapped trigonal prismatic", "donors": {"H₂O": 9}, "free_energy_above_it_with_no_outer_waters_kJ_per_mol": {"ωB97M-V": -2.5, "PBE0-D3(BJ)": 3.0, "r²SCAN-D4": -5.6, "LC-ωPBE-D3(BJ)": 4.5}}, {"form": "[Ce(H₂O)₇]³⁺", "spin": "doublet", "shape": "capped octahedral", "donors": {"H₂O": 7}, "free_energy_above_it_with_no_outer_waters_kJ_per_mol": {"ωB97M-V": 10.2, "PBE0-D3(BJ)": 6.1, "r²SCAN-D4": 14.4, "LC-ωPBE-D3(BJ)": 4.2}}], "forms_compared_with_outer_waters": {"about": "Each is from its own search, and as DFT left it. ", "forms": [{"form": "[Ce(H₂O)₈]³⁺", "spin": "doublet", "shape": "square antiprismatic", "donors": {"H₂O": 8}}, {"form": "[Ce(H₂O)₉]³⁺", "spin": "doublet", "shape": "capped square antiprismatic", "donors": {"H₂O": 9}}]}, "its_clusters_with_outer_waters": [{"hydrogen_bonds_given_to_the_outer_waters": 15, "hydrogen_bonds_taken_from_them": 6, "ωB97M-V_charge_on_them_e": 0.63, "B3LYP-D4_bonds_to_the_centre_Å": {"H₂O": [2.527, 2.54, 2.597, 2.598, 2.6, 2.601, 2.615, 2.618]}, "ωB97M-V_chemical_potential_less_that_with_no_outer_waters_kJ_per_mol": -4.1}, {"hydrogen_bonds_given_to_the_outer_waters": 15, "hydrogen_bonds_taken_from_them": 2, "ωB97M-V_charge_on_them_e": 0.85, "B3LYP-D4_bonds_to_the_centre_Å": {"H₂O": [2.527, 2.531, 2.538, 2.554, 2.568, 2.568, 2.625, 2.665]}, "ωB97M-V_chemical_potential_less_that_with_no_outer_waters_kJ_per_mol": -20.2}]}, {"species": "C₄H₄O₅²⁻", "spin": "singlet", "the_ligands'_movable_protons_are_on": {"alcohol O": 1}, "most_positive_proton": {"on": "O", "ωB97M-V_charge_e": 0.385, "B3LYP-D4_bond_length_Å": 0.98}, "ωB97M-V_most_negative_donor's_charge_e": -0.79, "ωB97M-V_levels_eV": {"highest filled": -9.308, "lowest empty": 1.09}, "ωB97M-V_dipole_D": 3.15, "ωB97M-V_SMD_solvation_energy_kJ_per_mol": -828.4, "B3LYP-D4_zero_point_energy_kJ_per_mol": 221.4, "symmetry_number": 1, "searched": {"relaxations by the learned potential": 220, "constitutions ranked by DFT": 3, "forms that DFT began to relax": 3}, "its_clusters_with_outer_waters": [{"hydrogen_bonds_given_to_the_outer_waters": 0, "hydrogen_bonds_taken_from_them": 8, "ωB97M-V_charge_on_them_e": -0.61, "ωB97M-V_chemical_potential_less_that_with_no_outer_waters_kJ_per_mol": -26.5}, {"hydrogen_bonds_given_to_the_outer_waters": 0, "hydrogen_bonds_taken_from_them": 10, "ωB97M-V_charge_on_them_e": -0.67, "ωB97M-V_chemical_potential_less_that_with_no_outer_waters_kJ_per_mol": -29.2}, {"hydrogen_bonds_given_to_the_outer_waters": 0, "hydrogen_bonds_taken_from_them": 8, "ωB97M-V_charge_on_them_e": -0.6, "ωB97M-V_chemical_potential_less_that_with_no_outer_waters_kJ_per_mol": -18.8}]}, {"species": "[Ce(C₄H₄O₅)(H₂O)₆]⁺", "spin": "doublet", "spins_tried": ["doublet"], "ωB97M-V_⟨S²⟩": 0.75, "coordination_number": 9, "shape": "tricapped trigonal prismatic", "bonds_to_the_centre": [{"donor": "carboxyl O (like atom 4) of C₄H₄O₅", "B3LYP-D4_lengths_Å": [2.446], "ωB97M-V_bond_orders": [0.43]}, {"donor": "carboxyl O (like atom 2) of C₄H₄O₅", "B3LYP-D4_lengths_Å": [2.473], "ωB97M-V_bond_orders": [0.4]}, {"donor": "alcohol OH of C₄H₄O₅", "B3LYP-D4_lengths_Å": [2.593], "ωB97M-V_bond_orders": [0.28]}, {"donor": "H₂O", "B3LYP-D4_lengths_Å": [2.616, 2.616, 2.624, 2.629, 2.639, 2.653], "ωB97M-V_bond_orders": [0.28, 0.28, 0.27, 0.27, 0.27, 0.26]}], "ωB97M-V_charges_e": {"Ce": 1.41, "C₄H₄O₅": -1.3, "H₂O, on average": 0.15}, "ωB97M-V_spin_on_the_centre": 1.01, "the_ligands'_movable_protons_are_on": {"alcohol O, bound to the centre": 1}, "most_positive_proton": {"on": "O", "ωB97M-V_charge_e": 0.427, "B3LYP-D4_bond_length_Å": 0.97}, "ωB97M-V_levels_eV": {"highest filled": -8.804, "lowest empty": 0.334}, "ωB97M-V_dipole_D": 26.5, "ωB97M-V_SMD_solvation_energy_kJ_per_mol": -547.4, "B3LYP-D4_zero_point_energy_kJ_per_mol": 598.9, "symmetry_number": 1, "searched": {"relaxations by the learned potential": 912, "constitutions ranked by DFT": 115, "forms that DFT began to relax": 32}, "other_forms": [{"form": "[Ce(C₄H₄O₅)(H₂O)₇]⁺", "spin": "doublet", "shape": "dodecahedral", "donors": {"carboxyl O (like atom 4) of C₄H₄O₅": 1, "H₂O": 7}, "the_ligands'_movable_protons_are_on": {"alcohol O": 1}, "free_energy_above_it_with_no_outer_waters_kJ_per_mol": {"ωB97M-V": 12.6, "PBE0-D3(BJ)": 4.3, "r²SCAN-D4": 1.9, "LC-ωPBE-D3(BJ)": 12.8}}, {"form": "[Ce(C₄H₄O₅)(H₂O)₆]⁺", "spin": "doublet", "shape": "square antiprismatic", "donors": {"carboxyl O (like atom 4) of C₄H₄O₅": 1, "carboxyl O (like atom 2) of C₄H₄O₅": 1, "H₂O": 6}, "the_ligands'_movable_protons_are_on": {"alcohol O": 1}, "free_energy_above_it_with_no_outer_waters_kJ_per_mol": {"ωB97M-V": 10.5, "PBE0-D3(BJ)": 5.0, "r²SCAN-D4": 5.9, "LC-ωPBE-D3(BJ)": 9.7}}], "B3LYP-D4_harmonic_wavenumbers_cm⁻¹": "27i 21 31 47 49 61 62 70 72 84 87 89 93 97 110 114 121 124 141 153 159 170 190 193 197 204 216 218 227 229 245 264 269 293 298 300 306 354 354 367 372 375 388 399 415 475 507 529 543 596 677 686 837 865 904 959 1035 1085 1184 1221 1308 1333 1370 1383 1419 1427 1555 1559 1562 1563 1568 1568 1594 1619 3065 3094 3119 3703 3754 3755 3757 3758 3759 3769 3818 3835 3835 3837 3838 3838", "B3LYP-D4_atoms_Å": "Ce 0.000 0.000 0.000; O -2.337 -0.945 0.609; C -2.401 -1.379 1.976; C -1.937 -2.831 2.057; C -0.503 -3.122 1.609; O 0.192 -2.171 1.112; O -0.077 -4.287 1.747; C -1.577 -0.443 2.887; O -0.795 0.382 2.310; O -1.721 -0.558 4.119; H -3.446 -1.332 2.317; H -2.607 -3.454 1.444; H -2.046 -3.186 3.093; O -0.441 -1.770 -1.876; O -1.703 0.897 -1.771; O 2.002 1.097 1.295; O 2.310 -1.232 -0.424; O 1.360 1.289 -1.844; O -0.598 2.546 0.358; H -2.401 0.276 -2.031; H 0.863 1.979 -2.311; H 2.463 -1.490 -1.347; H 0.074 3.175 0.053; H -0.086 -1.544 -2.750; H 2.758 0.489 1.284; H -2.983 -0.235 0.464; H 1.808 1.247 2.234; H -0.709 2.732 1.304; H -0.054 -2.633 -1.661; H 2.073 -2.057 0.037; H -2.166 1.681 -1.434; H 2.174 1.722 -1.542", "forms_compared_with_outer_waters": {"about": "Each is from its own search, and as DFT left it. Their free energies are by ωB97M-V and B3LYP-D4's vibrations, since the learned potential's were in doubt here.", "forms": [{"form": "[Ce(C₄H₄O₅)(H₂O)₆]⁺", "spin": "doublet", "shape": "capped square antiprismatic", "donors": {"alcohol OH of C₄H₄O₅": 1, "carboxyl O (like atom 4) of C₄H₄O₅": 1, "carboxyl O (like atom 2) of C₄H₄O₅": 1, "H₂O": 6}, "the_ligands'_movable_protons_are_on": {"alcohol O, bound to the centre": 1}, "free_energy_kJ_per_mol": 0}, {"form": "[Ce(C₄H₄O₅)(H₂O)₇]⁺", "spin": "doublet", "shape": "dodecahedral", "donors": {"carboxyl O (like atom 4) of C₄H₄O₅": 1, "H₂O": 7}, "the_ligands'_movable_protons_are_on": {"alcohol O": 1}, "free_energy_kJ_per_mol": 25}]}, "its_clusters_with_outer_waters": [{"hydrogen_bonds_given_to_the_outer_waters": 12, "hydrogen_bonds_taken_from_them": 8, "ωB97M-V_charge_on_them_e": 0.27, "B3LYP-D4_bonds_to_the_centre_Å": {"carboxyl O (like atom 4) of C₄H₄O₅": [2.531], "carboxyl O (like atom 2) of C₄H₄O₅": [2.535], "alcohol OH of C₄H₄O₅": [2.58], "H₂O": [2.611, 2.617, 2.636, 2.651, 2.656, 2.656]}, "ωB97M-V_chemical_potential_less_that_with_no_outer_waters_kJ_per_mol": -32.6}], "the_first_cluster's_B3LYP-D4_atoms_Å": "Ce 0.000 0.000 0.000; O -2.358 -0.917 0.507; C -2.572 -1.271 1.869; C -2.196 -2.738 2.059; C -0.787 -3.050 1.575; O 0.030 -2.074 1.450; O -0.473 -4.239 1.336; C -1.775 -0.328 2.789; O -1.083 0.574 2.219; O -1.850 -0.492 4.026; H -3.635 -1.139 2.125; H -2.909 -3.381 1.522; H -2.253 -3.013 3.124; O -0.306 -1.929 -1.733; O -1.541 0.735 -2.028; O 1.827 1.235 1.444; O 2.314 -1.292 -0.175; O 1.667 0.836 -1.835; O -0.558 2.596 0.056; H -2.108 -0.019 -2.316; H 1.272 1.191 -2.660; H 2.629 -0.938 -1.022; H 0.005 3.164 -0.532; H 0.038 -1.716 -2.640; H 2.204 0.647 2.161; H -3.154 -0.454 0.131; H 1.369 1.943 1.945; H -0.407 2.930 0.966; H 0.221 -2.705 -1.432; H 2.124 -2.242 -0.340; H -2.167 1.436 -1.742; H 2.294 1.514 -1.498; O -3.134 2.665 -0.798; H -3.340 3.484 -1.273; H -2.247 2.802 -0.379; O -4.467 0.215 -0.644; H -4.275 -0.225 -1.491; H -4.130 1.132 -0.749; O 0.126 1.371 -4.036; H -0.624 1.276 -3.396; H -0.098 2.097 -4.637; O 1.089 4.171 -1.428; H 1.029 3.954 -2.371; H 1.928 3.754 -1.127; O -2.943 -1.567 -2.560; H -2.104 -1.967 -2.238; H -3.009 -1.830 -3.490; O 3.176 2.655 -0.429; H 4.140 2.714 -0.355; H 2.854 2.153 0.361; O 0.027 2.911 2.740; H -0.485 2.071 2.854; H -0.126 3.459 3.523; O 1.350 -3.863 -0.642; H 0.779 -4.147 0.119; H 1.664 -4.669 -1.076; O 0.526 0.172 5.240; H 0.502 1.111 5.478; H -0.351 -0.004 4.816; O 2.671 -0.234 3.507; H 1.912 -0.115 4.127; H 2.637 -1.182 3.236; O 0.512 -1.352 -4.274; H 0.429 -0.373 -4.343; H 1.455 -1.534 -4.404; O 2.398 -2.831 2.613; H 1.592 -2.602 2.089; H 3.070 -3.046 1.949"}], "run_times": ["a search by a learned potential (OrbMol-v2, with a cheap continuum), with single points by B3LYP-D4 in C-PCM water in PySCF, 2 runs (3 to 31 atoms): 18 to 640 s each on 8 vCPUs (AMD EPYC).", "relaxation of the likeliest forms by B3LYP-D4 in C-PCM water, in PySCF, 5 runs (28 to 35 atoms): 551 to 5,975 s each on 16 vCPUs (AMD EPYC, Intel Xeon).", "a search by a learned potential (OrbMol-v2, with a cheap continuum), with single points and forces by B3LYP-D4 in C-PCM water in PySCF (31 atoms): 680 s on 8 vCPUs (AMD EPYC).", "a search by a learned potential (OrbMol-v2, with a cheap continuum and a closed-shell stand-in for the centre), with single points by B3LYP-D4 in C-PCM water in PySCF (28 atoms): 506 s on 8 vCPUs (AMD EPYC).", "a search by a learned potential (OrbMol-v2, with a cheap continuum and a closed-shell stand-in for the centre), with single points and forces by B3LYP-D4 in C-PCM water in PySCF (28 atoms): 740 s on 8 vCPUs (AMD EPYC).", "relaxation of the likeliest forms by B3LYP-D4 in C-PCM water, in PySCF (19 atoms): 372 s on 8 vCPUs (AMD EPYC).", "relaxation of the likeliest forms by B3LYP-D4 in C-PCM water, in PySCF, 2 runs (3 to 13 atoms): 17 to 123 s each on 4 vCPUs (AMD EPYC).", "vibrations by B3LYP-D4 in C-PCM water, in PySCF, 2 runs (3 to 13 atoms): 5 to 327 s each on 4 vCPUs (AMD EPYC).", "def2-TZVPD single points in PySCF, in four functionals in SMD water, and in ωB97M-V also in C-PCM and a vacuum, 7 runs (3 to 25 atoms): 11 to 1,155 s each on 4 vCPUs (AMD EPYC, Intel Xeon).", "def2-TZVPD single points in PySCF, in four functionals in SMD water, and in ωB97M-V also in C-PCM and a vacuum, 11 runs (26 to 32 atoms): 748 to 2,523 s each on 8 vCPUs (AMD EPYC, Intel Xeon).", "vibrations by B3LYP-D4 in C-PCM water, in PySCF, 10 runs (28 to 35 atoms): 1,016 to 1,696 s each on 32 vCPUs (AMD EPYC, Intel Xeon).", "vibrations by B3LYP-D4 in C-PCM water, in PySCF, 2 runs (22 to 25 atoms): 736 to 1,107 s each on 16 vCPUs (AMD EPYC).", "a search of outer waters by a learned potential (OrbMol-v2, with a cheap continuum), 10 runs (49 to 74 atoms): 767 to 1,926 s each on 32 vCPUs (AMD EPYC, Intel Xeon).", "relaxation with outer waters by B3LYP-D4 in C-PCM water, in PySCF, 14 runs (61 to 74 atoms): 1,302 to 6,114 s each on 32 vCPUs (AMD EPYC, Intel Xeon).", "a search of outer waters by a learned potential (OrbMol-v2, with a cheap continuum), with a closed-shell stand-in for the centre, 7 runs (61 to 74 atoms): 1,698 to 3,516 s each on 32 vCPUs (AMD EPYC).", "def2-TZVPD single points in PySCF, in three functionals in SMD water, 4 runs (61 to 64 atoms): 1,321 to 1,954 s each on 32 vCPUs (AMD EPYC, Intel Xeon).", "vibrations with outer waters by B3LYP-D4 in C-PCM water, in PySCF, 44 runs (49 to 74 atoms): 943 to 7,918 s each on 32 vCPUs (AMD EPYC, Intel Xeon).", "a search by a learned potential (OrbMol-v2, with a cheap continuum), with single points by B3LYP-D4 in C-PCM water in PySCF, 2 runs (13 to 38 atoms): 95 to 1,764 s each on 16 vCPUs (AMD EPYC).", "relaxation with outer waters by B3LYP-D4 in C-PCM water, in PySCF, 3 runs (49 atoms): 631 to 885 s each on 16 vCPUs (AMD EPYC).", "def2-TZVPD single points in PySCF, in three functionals in SMD water, 3 runs (49 atoms): 929 to 1,041 s each on 16 vCPUs (AMD EPYC, Intel Xeon).", "a search by a learned potential (OrbMol-v2, with a cheap continuum), with single points and forces by B3LYP-D4 in C-PCM water in PySCF (38 atoms): 3,738 s on 16 vCPUs (AMD EPYC).", "relaxation of the likeliest forms by B3LYP-D4 in C-PCM water, in PySCF, 3 runs (38 atoms): 3,012 to 6,293 s each on 32 vCPUs (AMD EPYC, Intel Xeon).", "a search by a learned potential (OrbMol-v2, with a cheap continuum and a closed-shell stand-in for the centre), with single points by B3LYP-D4 in C-PCM water in PySCF (38 atoms): 3,934 s on 16 vCPUs (AMD EPYC).", "a search by a learned potential (OrbMol-v2, with a cheap continuum and a closed-shell stand-in for the centre), with single points and forces by B3LYP-D4 in C-PCM water in PySCF (38 atoms): 4,176 s on 16 vCPUs (AMD EPYC).", "def2-TZVPD single points in PySCF, in four functionals in SMD water, and in ωB97M-V also in C-PCM and a vacuum, 7 runs (35 to 38 atoms): 1,312 to 1,779 s each on 16 vCPUs (AMD EPYC, Intel Xeon).", "a search for forms with more bound waters by a learned potential (OrbMol-v2, with a cheap continuum), with single points by B3LYP-D4 in C-PCM water in PySCF (38 atoms): 394 s on 16 vCPUs (AMD EPYC).", "def2-TZVPD single points in PySCF, in three functionals in SMD water, 3 runs (68 to 74 atoms): 1,790 to 2,253 s each on 60 vCPUs (AMD EPYC, Intel Xeon)."]}